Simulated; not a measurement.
{"formula": "NaLuBeSe3", "space_group": "Cmcm", "property": "band gap", "method": {"name": "HSE06, without phonons or spin–orbit coupling, but for the values that name the coupling", "program": "dft", "known_error": "In our tests on 150 semiconductors to which it gave 1 to 4 eV, HSE06 missed the measured gap by 0.3 eV on average, and was up to about 1 eV too narrow in ionic ones."}, "notes": ["The change that spin–orbit coupling makes to the gap is from HSE06 made self-consistent with it.", "In our tests on 16 gaps under 4 eV, HSE06 with the coupling was 0.2 eV narrower than measured on average, and it can be 1 eV narrower in an ionic crystal.", "Coordinates of k are in the reciprocal axes of the conventional cell."], "structure": {"cell": {"a": 3.889, "b": 13.394, "c": 10.639}, "sites": [["Na", "4c", 0, 0.2479, 0.25], ["Lu", "4a", 0, 0, 0], ["Be", "4c", 0, 0.535, 0.25], ["Se", "4c", 0, 0.93, 0.25], ["Se", "8f", 0, 0.3681, 0.5804]], "relaxed_in": "r²SCAN", "starting_structure": "a calculated one from the Open Quantum Materials Database"}, "values": {"band_gap_eV": 2.97, "gap_type": "indirect", "valence_top_at": "Γ", "conduction_bottom_at": "zone-boundary point k = (0, 1, 0)", "least_direct_gap_eV": 3.06, "least_direct_gap_at": "zone-boundary point k = (0, 1, 0)", "band_gap_with_spin_orbit_eV": 2.85, "least_direct_gap_with_spin_orbit_eV": 2.92}, "ground_state": {"method": "r²SCAN", "program": "dft", "energy_above_hull_meV_per_atom": 79, "band_gap_eV": 2.52, "magnetic_order": "none"}, "run_times": {"this_property": ["HSE06 single point with band energies, 2 runs (12 atoms): 13 s (20 k-points, bands at 3 k-points) and 29 s (48 k-points, bands at 1 k-point) on 16 vCPUs (Intel Xeon).", "r²SCAN+SOC single point with band energies (12 atoms, 24 k-points, with a search for the band edges over many further k-points): 12 s on 16 vCPUs (Intel Xeon).", "HSE06+SOC single point (12 atoms, 20 k-points): 52 s on 16 vCPUs (Intel Xeon).", "Together these used 28 vCPU-minutes."]}}